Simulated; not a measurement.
{"formula": "Ca2Pt3Ga4Sn", "space_group": "P-4m2", "property": "electric field gradients and quadrupole couplings", "method": {"name": "r²SCAN", "program": "dft", "known_error": "These runs use's own PAW data, which differ from the ground state's."}, "notes": ["The gradients are for atoms at rest. Vzz is the tensor's principal value of largest size. A coupling is the size of eQVzz/h, for the isotope's tabulated quadrupole moment Q (Stone, IAEA, INDC(NDS)-0833, 2021). A site's number counts its element's sites in the structure's order.", "Spin–orbit coupling is left out, which can move the gradients at and beside Pt and Sn. In our tests it moved some heavy elements' by next to nothing, and Bi's in Bi₂Se₃ by over half."], "caution": "Some of these results are doubtful; see the notes after them.", "structure": {"cell": {"a": 4.221, "c": 11.014}, "sites": [["Ca", "2g", 0, 0.5, 0.2596], ["Pt", "1a", 0, 0, 0], ["Pt", "2g", 0, 0.5, 0.6264], ["Ga", "1c", 0.5, 0.5, 0.5], ["Ga", "1d", 0, 0, 0.5], ["Ga", "2g", 0, 0.5, 0.8492], ["Sn", "1b", 0.5, 0.5, 0]], "relaxed_in": "r²SCAN", "starting_structure": "a calculated one from the Alexandria database"}, "values": {"sites": {"Ca": {"Vzz_1e21_V_per_m2": 1.81, "asymmetry": 0.15, "isotope": "43Ca", "quadrupole_coupling_size_MHz": 1.79, "highest_NQR_line_MHz": 0.382}, "Pt1": {"Vzz_1e21_V_per_m2": -4.74, "asymmetry": 0.0, "Vzz_axis": "along c"}, "Pt2": {"Vzz_1e21_V_per_m2": -10.3, "asymmetry": 0.4, "Vzz_axis": "along c (towards a neighbouring Ga)"}, "Ga1": {"Vzz_1e21_V_per_m2": -1.81, "asymmetry": 0.0, "isotope": "69Ga", "quadrupole_coupling_size_MHz": 7.47, "highest_NQR_line_MHz": 3.74}, "Ga2": {"Vzz_1e21_V_per_m2": -1.41, "asymmetry": 0.0, "isotope": "69Ga", "quadrupole_coupling_size_MHz": 5.82, "highest_NQR_line_MHz": 2.91}, "Ga3": {"Vzz_1e21_V_per_m2": -4.69, "asymmetry": 0.57, "isotope": "69Ga", "quadrupole_coupling_size_MHz": 19.4, "highest_NQR_line_MHz": 10.2}, "Sn": {"Vzz_1e21_V_per_m2": -10.6, "asymmetry": 0.0}}}, "ground_state": {"method": "r²SCAN", "program": "dft", "energy_above_hull_meV_per_atom": 56, "magnetic_order": "none"}, "notes_on_the_results": {"notes": ["At Pt1, a coarser mesh of k-points changes the gradient by 6%.", "By Löwdin's projections in the DFT code, Pt1's d orbitals hold 9.09 electrons, and dxy + dx²−y² − (dxz + dyz)/2 − dz² is +0.03, with z along the axis of Vzz; Pt2's d orbitals hold 9.05 electrons, and dxy + dx²−y² − (dxz + dyz)/2 − dz² is +0.03, with z along the axis of Vzz. These counts move charge from anions to cations, so they compare only between sites with like neighbours, and to about 0.03 electron. A positive imbalance makes Vzz more positive, but uneven p orbitals, which aren't counted, often outweigh it.", "The gradient at Pt1 and Pt2 is what is left of large parts that cancel.", "At Ca, Ga1, Ga2, Ga3 and Sn, a coarser mesh of k-points may change the gradient by up to a quarter, or by 0.04 × 10²¹ V/m² where it is small.", "We haven't compared a gradient at Pt1 and Pt2 with measurement, so the known error doesn't cover it."]}, "run_times": {"this_property": ["r²SCAN single point with electric field gradients (10 atoms, 1,960 k-points): 70 s on 4 vCPUs (Intel Xeon).", "r²SCAN single point with electric field gradients on a coarser k-mesh as a check (10 atoms, 968 k-points): 57 s on 4 vCPUs (Intel Xeon).", "r²SCAN single point (10 atoms, 432 k-points): 38 s on 4 vCPUs (AMD EPYC).", "Together these used 11 vCPU-minutes."]}}